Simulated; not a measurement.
{"guest": "Ru", "face": "C49-TiSi₂(021)", "about": "Ru in place of Si, from the face inwards. That bears on whether it gathers at the face of a growing film of TiSi2, or is buried in it. The face was cut from the crystal with a = 3.54, b = 13.59, c = 3.57 Å, with Si outermost. By rev-vdW-DF2's static energies this ending would take up more Si even at the film's Si-poor limit, so the real face would probably be partly covered.", "method": "Plane-wave PAW DFT in VASP 6.6.1, with its usual datasets at 450 eV. rev-vdW-DF2 made the structures, from the proposals of the learned potential PET-MAD. RPBE, BEEF-vdW and r²SCAN+rVV10 are single points on those, with all lengths scaled to each one's own lattice. The face is an ideal one, in a small cell with no other defect, and energies are electronic unless they say otherwise. The slab is Ti24Si48, 11.8 Å thick with its lowest 24 atoms held, in a cell of 0.81 nm² by 25.3 Å. Its k-mesh is 2×2 shifted for structures and 4×4 shifted for energies, which are extrapolated from a Gaussian smearing of 0.2 eV, and have a dipole correction. The slab's runs have no spin, and each state was tested for a magnet from one start in rev-vdW-DF2. Against rev-vdW-DF2's, lengths are +0.8% in RPBE, -0.1% in BEEF-vdW, -0.4% in r²SCAN+rVV10. The guest is counted from solid Ru, and the atom that it replaces from solid Si, which needn't be in equilibrium with this compound.", "search": "One Si atom was replaced in each of 4 of its planes, which belong to 2 unlike sublattices. Energies are compared within each. At each site, PET-MAD relaxed 32 starts up to 1.5 Å off the site, and DFT the lowest one or two that stayed within 2.4 Å of it and left the other atoms on theirs. Any structure in which whole planes of the film had slid was set aside, even if lower, since these values are for the unfaulted film. The guest may be lower between the atoms, on top of the face, or where a neighbour has filled the site, none of which is sought here, and nor is any barrier.", "known_errors": ["Our check against measurements, mostly quoted ones, had only lone atoms in pure metals, with no halogen and only two on a lattice site. It added the interstitials' zero-point energies. For the deepest H's energy against the enthalpy of solution in the bulk, in 14 cases (H), rev-vdW-DF2 was off by a mean 0.11 eV (24% of their mean size), and by 21% in the changes between them, which met our mark. The first figure is 42% in RPBE, 52% in BEEF-vdW and 23% in r²SCAN+rVV10. For the face's state against the deepest, beside the enthalpy of segregation, in 15 cases (C, S, Si and H), rev-vdW-DF2 was off by a mean 0.29 eV (23% of their mean size), and by 56% in the changes between them, which missed our mark. The first figure is 25% in RPBE, 25% in BEEF-vdW and 30% in r²SCAN+rVV10. Those on a lattice site were off by 0.70 eV (50%) and 0.75 eV (79%), against measurements that we had marked beforehand as weak.", "In random samples, the differences between a case's states and tops moved by a mean 0.01 eV (1% of their mean size) and at most 0.10 eV, in 174 cases, with two more k-points each way in rev-vdW-DF2. Lone atoms' formation energies then moved by a mean 0.01 eV (1% of their mean size) and at most 0.14 eV, in 171 cases. The Bader charges' grid wasn't tested.", "Our DFT code, a second code with its own datasets, differed on the energies between states and tops by a mean 0.02 eV (1% of their mean size) and at most 0.14 eV, in 122 cases, and in r²SCAN+rVV10 by a mean 0.02 eV (1% of their mean size) and at most 0.15 eV, in 122 cases. It didn't repeat the formation energies.", "On lattice sites, a larger slab moved those differences in rev-vdW-DF2 by a mean 0.11 eV (13% of their mean size) and at most 0.53 eV, in 18 cases, and the formation energies by a mean 0.09 eV (5% of their mean size) and at most 0.59 eV, in 20 cases.", "Between the atoms, a larger slab moved those differences in rev-vdW-DF2 by a mean 0.08 eV (4% of their mean size) and at most 0.37 eV, in 9 cases, and the formation energies by a mean 0.05 eV (4% of their mean size) and at most 0.20 eV, in 9 cases.", "With three times the starts, on the same potential, 1 of 119 states and 1 of 15 tops were new or over 0.05 eV lower."], "sites": [{"site_under_the_outermost_atoms_Å": 0.0, "sublattice": "A", "the_guest_lies": "beside or over the vacancy, rather than in it", "formation_energy_eV": {"rev-vdW-DF2": 1.26, "RPBE": 0.96, "BEEF-vdW": 0.98, "r²SCAN+rVV10": 1.22, "range": "0.30 eV, 27% of their mean size", "signs": "agree"}, "energy_over_that_at_5.4_Å_eV": {"rev-vdW-DF2": 0.0, "RPBE": -0.14, "BEEF-vdW": -0.18, "r²SCAN+rVV10": 0.04, "range": "0.22 eV, of values near zero", "signs": "differ"}, "in_rev-vdW-DF2": {"move_off_the_site_Å": 0.86, "height_over_the_clean_face's_outermost_atoms_Å": 0.07, "nearest_neighbours_Å": {"Ti": [2.43, 2.43], "Si": [2.45, 2.48]}, "bader_charge_e": -0.75, "largest_move_of_a_film_atom_Å": 0.19, "it_and_its_neighbours_Å": "Ru 0.00 0.00 0.07; Ti -0.42 -1.92 -1.35; Ti 1.64 1.07 -1.35; Si -0.87 0.60 -2.14; Si 2.03 -1.40 -0.22"}}, {"site_under_the_outermost_atoms_Å": 0.3, "sublattice": "B", "the_guest_lies": "in the site", "formation_energy_eV": {"rev-vdW-DF2": 0.83, "RPBE": 0.55, "BEEF-vdW": 0.59, "r²SCAN+rVV10": 0.72, "range": "0.28 eV, 42% of their mean size", "signs": "agree"}, "energy_over_that_at_5.1_Å_eV": {"rev-vdW-DF2": 0.0, "RPBE": -0.15, "BEEF-vdW": -0.18, "r²SCAN+rVV10": -0.11, "range": "0.18 eV, 164% of their mean size", "signs": "too near zero to tell"}, "in_rev-vdW-DF2": {"move_off_the_site_Å": 0.68, "height_over_the_clean_face's_outermost_atoms_Å": -0.53, "nearest_neighbours_Å": {"Si": [2.48, 2.5, 2.5, 2.64], "Ti": [2.5, 2.5]}, "bader_charge_e": -0.81, "largest_move_of_a_film_atom_Å": 0.27, "it_and_its_neighbours_Å": "Ru 0.00 0.00 -0.53; Si -0.57 0.39 -2.91; Ti 0.03 2.38 -1.30; Ti -2.21 -0.87 -1.30; Si 2.04 0.68 -1.81; Si 0.09 -2.15 -1.81; Si -2.12 1.46 0.06"}}, {"site_under_the_outermost_atoms_Å": 5.1, "sublattice": "B", "the_guest_lies": "in the site", "formation_energy_eV": {"rev-vdW-DF2": 0.83, "RPBE": 0.7, "BEEF-vdW": 0.77, "r²SCAN+rVV10": 0.83, "range": "0.13 eV, 17% of their mean size", "signs": "agree"}, "in_rev-vdW-DF2": {"move_off_the_site_Å": 0.43, "height_over_the_clean_face's_outermost_atoms_Å": -5.28, "nearest_neighbours_Å": {"Si": [2.49, 2.49, 2.51, 2.51, 2.65, 2.65], "Ti": [2.54, 2.54, 2.96, 2.96]}, "bader_charge_e": -0.9, "largest_move_of_a_film_atom_Å": 0.22, "it_and_its_neighbours_Å": "Ru 0.00 0.00 -5.28; Si -1.36 -1.14 -3.53; Si 0.59 1.67 -3.53; Si 0.00 -2.11 -6.64; Si 1.97 0.75 -6.64; Ti -0.44 0.30 -7.76; Ti -1.94 1.34 -4.32; Si -2.43 -0.37 -6.25; Si -0.52 2.41 -6.25; Ti 0.72 -2.65 -4.18; Ti 2.74 0.27 -4.18"}}, {"site_under_the_outermost_atoms_Å": 5.4, "sublattice": "A", "the_guest_lies": "in the site", "formation_energy_eV": {"rev-vdW-DF2": 1.26, "RPBE": 1.1, "BEEF-vdW": 1.16, "r²SCAN+rVV10": 1.17, "range": "0.16 eV, 14% of their mean size", "signs": "agree"}, "in_rev-vdW-DF2": {"move_off_the_site_Å": 0.53, "height_over_the_clean_face's_outermost_atoms_Å": -5.64, "nearest_neighbours_Å": {"Si": [2.5, 2.53, 2.7, 2.7, 2.71, 2.83], "Ti": [2.62, 2.62, 2.63, 2.63]}, "bader_charge_e": -0.89, "largest_move_of_a_film_atom_Å": 0.32, "it_and_its_neighbours_Å": "Ru 0.00 0.00 -5.64; Si 0.74 -0.51 -3.31; Si 2.01 -1.39 -6.30; Ti -1.85 -0.99 -4.08; Ti 0.28 2.08 -4.08; Ti -0.40 -1.95 -7.35; Ti 1.69 1.06 -7.35; Si -2.47 -0.42 -6.65; Si -0.48 2.46 -6.65; Si -2.18 1.51 -5.06; Si -0.84 0.58 -8.28"}}], "run_times": ["rev-vdW-DF2 single points on a crystal at several volumes in VASP, 3 runs (2 to 6 atoms): 370 to 1,139 s each on 16 vCPUs (AMD EPYC).", "RPBE single points on a crystal at several volumes in VASP, 3 runs (2 to 6 atoms): 23 to 303 s each on 16 vCPUs (AMD EPYC, Intel Xeon).", "BEEF-vdW single points on a crystal at several volumes in VASP, 3 runs (2 to 6 atoms): 384 to 1,017 s each on 16 vCPUs (AMD EPYC).", "r²SCAN+rVV10 single points on a crystal at several volumes in VASP, 3 runs (2 to 6 atoms): 132 to 1,072 s each on 16 vCPUs (AMD EPYC).", "a search with the learned potential PET-MAD, 5 runs (72 atoms): 38 to 78 s each on 16 vCPUs (AMD EPYC, Intel Xeon).", "rev-vdW-DF2 relaxation of a slab in VASP, with the learned potential PET-MAD choosing the steps, 7 runs (72 atoms): 357 to 910 s each on 16 vCPUs (AMD EPYC, Intel Xeon).", "rev-vdW-DF2 single point on a slab in VASP, with Bader's charges by critic2, 6 runs (72 atoms): 848 to 1,188 s each on 16 vCPUs (AMD EPYC, Intel Xeon).", "RPBE, BEEF-vdW and r²SCAN+rVV10 single points on a slab in VASP, 5 runs (72 atoms): 2,175 to 4,184 s each on 16 vCPUs (AMD EPYC, Intel Xeon).", "rev-vdW-DF2 test for spin in VASP, 5 runs (72 atoms): 759 to 3,994 s each on 16 vCPUs (AMD EPYC, Intel Xeon)."]}